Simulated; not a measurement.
{"formula": "Ba6AgIn3", "space_group": "P2_1/m", "property": "electric field gradients and quadrupole couplings", "method": {"name": "r²SCAN", "program": "dft", "known_error": "In our tests on 74 crystals, 83 quadrupole couplings of various elements lay typically 10% from the measured ones, and within 25% four times in five, though small ones can be far off."}, "notes": ["The gradients are for atoms at rest. Vzz is the tensor's principal value of largest size. A coupling is the size of eQVzz/h, for the isotope's tabulated quadrupole moment Q (Stone, IAEA, INDC(NDS)-0833, 2021). A site's number counts its element's sites in the structure's order.", "Spin–orbit coupling is left out, which can move the gradients at and beside In. In our tests it moved some heavy elements' by next to nothing, and Bi's in Bi₂Se₃ by over half."], "caution": "Some of these results are doubtful; see the notes after them.", "structure": {"cell": {"a": 10.464, "b": 5.911, "c": 14.075, "beta": 112.57}, "sites": [["Ba", "2e", 0.0236, 0.25, 0.4196], ["Ba", "2e", 0.2547, 0.25, 0.9935], ["Ba", "2e", 0.3636, 0.25, 0.3593], ["Ba", "2e", 0.3758, 0.25, 0.6434], ["Ba", "2e", 0.6618, 0.25, 0.1717], ["Ba", "2e", 0.8322, 0.25, 0.8482], ["Ag", "2e", 0.5393, 0.25, 0.9043], ["In", "2e", 0.0618, 0.25, 0.7185], ["In", "2e", 0.7406, 0.25, 0.5321], ["In", "2e", 0.9872, 0.25, 0.147]], "relaxed_in": "r²SCAN", "starting_structure": "a calculated one from the Alexandria database"}, "values": {"sites": {"Ba1": {"Vzz_1e21_V_per_m2": 5.3, "asymmetry": 0.13, "isotope": "137Ba", "quadrupole_coupling_size_MHz": 30.3, "highest_NQR_line_MHz": 15.2}, "Ba2": {"Vzz_1e21_V_per_m2": -3.03, "asymmetry": 0.44, "isotope": "137Ba", "quadrupole_coupling_size_MHz": 17.3, "highest_NQR_line_MHz": 8.94}, "Ba3": {"Vzz_1e21_V_per_m2": -5.38, "asymmetry": 0.68, "isotope": "137Ba", "quadrupole_coupling_size_MHz": 30.7, "highest_NQR_line_MHz": 16.5}, "Ba4": {"Vzz_1e21_V_per_m2": -1.79, "asymmetry": 0.89, "isotope": "137Ba", "quadrupole_coupling_size_MHz": 10.2, "highest_NQR_line_MHz": 5.72}, "Ba5": {"Vzz_1e21_V_per_m2": -4.22, "asymmetry": 0.65, "isotope": "137Ba", "quadrupole_coupling_size_MHz": 24.1, "highest_NQR_line_MHz": 12.9}, "Ba6": {"Vzz_1e21_V_per_m2": -6.79, "asymmetry": 0.17, "isotope": "137Ba", "quadrupole_coupling_size_MHz": 38.7, "highest_NQR_line_MHz": 19.5}, "Ag": {"Vzz_1e21_V_per_m2": 5.09, "asymmetry": 0.57}, "In1": {"Vzz_1e21_V_per_m2": 6.11, "asymmetry": 0.37, "Vzz_axis": "along b", "isotope": "115In", "quadrupole_coupling_size_MHz": 114, "highest_NQR_line_MHz": 18.8}, "In2": {"Vzz_1e21_V_per_m2": -9.47, "asymmetry": 0.85, "Vzz_axis": "along b", "isotope": "115In", "quadrupole_coupling_size_MHz": 177, "highest_NQR_line_MHz": 27.7}, "In3": {"Vzz_1e21_V_per_m2": -11.9, "asymmetry": 0.63, "Vzz_axis": "at 65° to its shortest bond (to Ba)", "isotope": "115In", "quadrupole_coupling_size_MHz": 223, "highest_NQR_line_MHz": 35.9}}}, "ground_state": {"method": "r²SCAN", "program": "dft", "energy_above_hull_meV_per_atom": 42, "magnetic_order": "none"}, "notes_on_the_results": {"notes": ["By Löwdin's projections, In1's p orbital along the axis of Vzz holds 0.63 electrons, and the two across it 0.73 each on average; In2's p orbital along the axis of Vzz holds 0.82 electrons, and the two across it 0.75 each on average; In3's p orbital along the axis of Vzz holds 0.87 electrons, and the two across it 0.66 each on average. These counts move charge from anions to cations, so they compare only between sites with like neighbours, and to about 0.03 electron. In our tests such counts followed large changes of a gradient, but not always those of about 10%.", "At Ba1, Ba2, Ba3, Ba4, Ba5, Ba6 and Ag, a coarser mesh of k-points may change the gradient by up to a quarter, or by 0.04 × 10²¹ V/m² where it is small.", "Where the asymmetry is near 1, Vzz's sign and axis say little."]}, "run_times": {"this_property": ["r²SCAN single point with electric field gradients, 2 runs (20 atoms): 34 s (240 k-points) and 39 s (120 k-points) on 16 vCPUs.", "r²SCAN single point (20 atoms, 120 k-points): 66 s on 16 vCPUs (Intel Xeon).", "Together these used 37 vCPU-minutes."]}}